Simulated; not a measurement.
{"material": "amorphous SiO₂/largely crystalline HfO₂ with an oxide layer of 50% Nb and 50% P", "family": "dipole layers between amorphous silica and largely crystalline hafnia", "design": {"dopant": "P", "codopant": "Nb", "share": 50}, "added_cations_1e14_per_cm2": {"Nb": 3.63, "P": 3.63}, "method": "Learned potentials made this structure. NEP89 quenched the two films, and PET-MAD relaxed them, and then, with every mass set to 25 u, melted the middle of the stack at 5000 K, held it at 3200 K for 4.5 ps, cooled it to 1400 K in 9 ps and then to 100 K, and relaxed it. r²SCAN at 500 eV (PAW, Γ point, dipole correction) then relaxed it for up to 12 steps, towards 0.12 eV/Å. Atoms tagged 0 stayed where the potentials put them, and those tagged 2 moved as one body. The undoped stacks' and crystalline oxides' values were calculated beforehand in the DFT code, with the same PAW files. A threshold shift is the vacuum step of a blank, which is the same stack with a layer of HfO₂, less this stack's. In trials with P alone, no chain of bonds joined the silica to the hafnia in 3 of 16 cells. The shift of such a cell is that of two separate faces with the oxide between them, and not of a bonded gate stack.", "check_against_measurements": "This method missed its check: for six elements, differences between mean shifts were 0.32 V off, where 0.25 was allowed and predicting no change gives 0.44. That supports a large change's direction, and not its size. The other quantities are unchecked. No measured shift was compared for Nb. No measured shift was compared for P.", "limits": "There is no silicon channel, gate metal or fixed charge, and the layer was put at the interface by hand. The potentials have no explicit long-range electrostatics. PET-MAD's energies favour large dipoles more than r²SCAN's do, so it probably exaggerates differences between layers. The slab's free faces can set its gap. The melt's height is fixed by an assumed volume for each oxide, which the added thickness mostly repeats.", "note": "This is one small glass. Its step scatters from glass to glass by 0.6 to 1.2 V, depending on the layer, so only the mean of many is a prediction. A state's shares are as the DFT code divides it among the atoms, and another division would give other shares.", "zero_of_the_shifts": "The blank only adds HfO₂ to HfO₂, which should shift nothing, yet its vacuum step lies 0.26 ± 0.05 V from that of the stack with no layer, for an unknown cause. So the zero of these shifts is unsure by about that much, and those from the blank were mostly more negative than the measured ones.", "threshold_shift_of_all_cells_V": {"mean": -0.368, "standard_error": 0.099, "cells": 125, "mean_from_the_stack_with_no_layer": -0.098}, "r2SCAN": {"vacuum_step_hafnia_less_silica_eV": 0.48, "slab_gap_eV": 2.306, "highest_filled_state_shares": {"O": 0.96, "Si": 0.0, "Hf": 0.04, "Nb": 0.0, "P": 0.0}, "lowest_empty_state_shares": {"O": 0.31, "Si": 0.0, "Hf": 0.01, "Nb": 0.67, "P": 0.01}, "threshold_shift_V": -1.364, "largest_force_left_eV_per_angstrom": 0.087, "dopants": {"Nb": {"effective_coordination_number": 4.4, "oxygen_bond_angstrom": 1.894, "share_of_its_oxygens_on_Si": 0.19, "share_of_its_oxygens_on_Hf": 0.56}, "P": {"effective_coordination_number": 3.9, "oxygen_bond_angstrom": 1.536, "share_of_its_oxygens_on_Si": 0.2, "share_of_its_oxygens_on_Hf": 0.53}}, "Si_O_Si_bridges": 45, "oxygens_on_one_Si": 6, "O_O_bonds": 0}, "structure_from_the_learned_potentials": {"cell_angstrom": [10.5, 10.5, 30.0], "elements": "O Si O O O O Si O O O Si O O Si O O Si Si Si O O Si O O O Si Si O Si O O O Si O O Si Si O O Si O Si O Si O O O O Si Si O O Si O O Si O O Si O O O O O O O Si O O O Si O O O Hf O O O O O Hf O O Hf O O Hf O O O Hf O O O Hf O O O Hf O Hf O O O O O O O O O O O Hf O O Hf Hf Hf O O Hf O O Hf Hf Hf Hf Hf Hf Hf O O O Hf Hf Hf O O O O O O Hf O O O Nb O O O O P O O O O O O Nb Nb P O O O O O O P O Nb P O", "tags": "0100100010110011011101001011001101001001100010000001001000010111011011111122122211121122122121122121112221121222221121222221212221111111211112121111111111111111111111111111", "positions_angstrom": [[7.891, 5.193, 6.356], [9.25, 1.746, 10.489], [6.822, 0.282, 8.086], [1.609, 0.13, 8.037], [1.987, 1.257, 10.279], [0.536, 1.276, 5.915], [8.693, 3.921, 7.02], [8.406, 7.182, 8.057], [2.956, 9.065, 11.669], [0.491, 7.145, 7.95], [9.711, 4.491, 9.94], [7.768, 1.701, 9.896], [2.058, 3.404, 5.406], [9.74, 7.282, 8.996], [9.601, 6.102, 10.15], [7.083, 9.236, 10.107], [4.563, 2.6, 8.295], [1.908, 9.313, 12.88], [1.94, 5.33, 10.462], [6.876, 5.056, 12.898], [5.439, 8.671, 7.789], [9.709, 9.309, 11.396], [3.94, 5.146, 5.268], [1.858, 6.798, 5.677], [2.55, 2.96, 12.032], [4.308, 0.776, 5.966], [4.357, 8.793, 10.962], [0.463, 8.895, 12.311], [6.03, 9.64, 8.94], [7.02, 7.79, 5.883], [6.717, 0.37, 12.421], [4.238, 1.104, 12.136], [7.302, 1.797, 8.352], [9.846, 8.65, 9.9], [4.41, 7.724, 5.522], [0.564, 7.515, 6.354], [6.93, 9.388, 11.744], [9.622, 7.086, 5.726], [4.414, 2.258, 5.218], [3.294, 1.835, 11.037], [9.61, 0.463, 11.394], [1.221, 1.483, 8.839], [6.127, 2.892, 8.393], [3.434, 6.524, 6.004], [4.459, 7.469, 10.02], [3.928, 3.719, 7.34], [5.436, 10.142, 5.609], [4.317, 1.161, 7.558], [8.194, 6.815, 6.477], [3.628, 3.622, 5.751], [8.135, 2.38, 7.068], [0.843, 4.331, 9.886], [0.884, 2.815, 6.336], [3.536, 6.479, 7.613], [10.161, 1.602, 9.158], [1.424, 10.497, 6.415], [8.848, 4.271, 8.581], [2.868, 0.084, 5.678], [5.616, 8.594, 6.173], [9.384, 3.3, 11.025], [0.703, 9.109, 6.096], [5.533, 8.622, 12.084], [5.184, 4.668, 14.803], [4.72, 9.995, 9.895], [10.112, 3.799, 6.247], [4.121, 2.499, 9.847], [3.44, 6.546, 9.205], [1.507, 2.741, 7.852], [1.957, 6.862, 9.926], [1.795, 10.105, 15.973], [5.513, 1.149, 13.188], [3.416, 5.015, 9.826], [8.572, 2.828, 17.512], [1.922, 6.189, 15.82], [10.088, 0.644, 23.253], [8.341, 10.028, 22.966], [6.709, 1.888, 19.221], [6.589, 9.706, 24.778], [8.339, 7.305, 22.774], [8.336, 2.055, 22.767], [7.109, 3.738, 18.404], [5.245, 0.614, 14.694], [5.902, 2.749, 13.337], [4.837, 8.559, 24.355], [8.161, 4.893, 19.566], [4.405, 4.585, 12.484], [1.337, 8.561, 24.359], [1.337, 4.782, 22.969], [6.263, 10.174, 17.403], [4.837, 10.029, 22.964], [8.337, 3.306, 24.353], [5.351, 3.9, 19.684], [8.338, 4.78, 22.966], [3.199, 6.102, 21.1], [8.434, 6.641, 20.31], [3.089, 2.014, 24.722], [3.092, 7.265, 24.731], [1.867, 0.38, 13.369], [6.588, 5.894, 23.258], [10.081, 7.025, 19.053], [4.919, 2.028, 20.444], [3.124, 0.759, 20.982], [4.835, 4.781, 22.967], [6.584, 7.266, 24.726], [6.587, 2.014, 24.72], [1.43, 1.171, 18.848], [0.066, 3.23, 19.742], [4.834, 7.306, 22.771], [1.903, 6.029, 18.905], [4.835, 2.055, 22.766], [10.084, 2.012, 24.725], [1.337, 10.03, 22.966], [3.087, 0.644, 23.252], [1.334, 7.308, 22.776], [2.973, 8.537, 20.314], [2.793, 10.234, 19.213], [8.339, 8.558, 24.357], [10.41, 2.521, 17.853], [3.086, 9.707, 24.779], [1.334, 2.057, 22.769], [4.836, 3.306, 24.352], [10.089, 9.705, 24.782], [10.085, 7.263, 24.735], [1.24, 7.206, 20.408], [10.087, 5.896, 23.26], [1.356, 2.204, 20.659], [1.336, 3.308, 24.355], [6.589, 0.643, 23.251], [3.086, 5.896, 23.259], [7.124, 10.475, 19.379], [10.196, 6.158, 21.246], [5.93, 2.608, 16.762], [6.28, 0.562, 21.126], [3.605, 4.955, 19.429], [4.812, 7.574, 20.732], [5.469, 8.161, 17.646], [6.587, 4.454, 24.78], [1.027, 8.065, 17.101], [6.521, 6.523, 21.108], [4.724, 6.67, 18.897], [0.626, 4.201, 17.225], [10.087, 4.453, 24.782], [0.364, 6.112, 17.457], [3.085, 4.454, 24.782], [7.477, 7.341, 18.38], [0.353, 1.896, 15.821], [5.08, 1.109, 16.667], [8.369, 8.824, 12.2], [4.201, 7.071, 16.176], [3.637, 9.192, 17.455], [8.676, 9.174, 20.358], [2.917, 4.238, 12.788], [6.855, 5.29, 17.057], [2.349, 8.382, 14.139], [3.339, 1.849, 16.073], [6.784, 7.597, 16.13], [0.674, 9.262, 19.754], [9.049, 6.419, 16.526], [1.85, 1.185, 15.151], [3.598, 5.278, 15.816], [5.757, 4.301, 13.413], [2.655, 4.106, 14.265], [3.022, 3.285, 20.411], [4.29, 1.062, 18.649], [10.257, 0.62, 21.067], [5.689, 8.988, 19.567], [3.663, 4.455, 17.373], [7.617, 6.618, 16.972], [9.258, 0.367, 18.793], [2.468, 8.23, 16.069], [9.881, 10.08, 19.975], [2.039, 5.33, 12.129]]}, "structure_after_r2SCAN": {"cell_angstrom": [10.5, 10.5, 30.0], "elements": "O Si O O O O Si O O O Si O O Si O O Si Si Si O O Si O O O Si Si O Si O O O Si O O Si Si O O Si O Si O Si O O O O Si Si O O Si O O Si O O Si O O O O O O O Si O O O Si O O O Hf O O O O O Hf O O Hf O O Hf O O O Hf O O O Hf O O O Hf O Hf O O O O O O O O O O O Hf O O Hf Hf Hf O O Hf O O Hf Hf Hf Hf Hf Hf Hf O O O Hf Hf Hf O O O O O O Hf O O O Nb O O O O P O O O O O O Nb Nb P O O O O O O P O Nb P O", "tags": "0100100010110011011101001011001101001001100010000001001000010111011011111122122211121122122121122121112221121222221121222221212221111111211112121111111111111111111111111111", "positions_angstrom": [[7.891, 5.193, 6.356], [9.252, 1.744, 10.495], [6.822, 0.282, 8.086], [1.609, 0.13, 8.037], [1.987, 1.22, 10.257], [0.536, 1.276, 5.915], [8.693, 3.921, 7.02], [8.406, 7.182, 8.057], [2.925, 9.062, 11.534], [0.491, 7.145, 7.95], [9.697, 4.492, 9.947], [7.777, 1.707, 9.885], [2.058, 3.404, 5.406], [9.74, 7.282, 8.996], [9.598, 6.105, 10.149], [7.076, 9.185, 10.083], [4.563, 2.6, 8.295], [1.912, 9.275, 12.78], [1.936, 5.325, 10.432], [6.896, 4.982, 12.588], [5.439, 8.671, 7.789], [9.697, 9.29, 11.382], [3.94, 5.146, 5.268], [1.858, 6.798, 5.677], [2.499, 2.93, 11.958], [4.308, 0.776, 5.966], [4.359, 8.78, 10.927], [0.452, 8.833, 12.262], [6.03, 9.64, 8.94], [7.02, 7.79, 5.883], [6.741, 0.353, 12.328], [4.253, 1.099, 12.089], [7.302, 1.797, 8.352], [9.828, 8.66, 9.871], [4.41, 7.724, 5.522], [0.564, 7.515, 6.354], [6.928, 9.35, 11.72], [9.622, 7.086, 5.726], [4.414, 2.258, 5.218], [3.285, 1.802, 11.011], [9.595, 0.444, 11.384], [1.221, 1.483, 8.839], [6.127, 2.892, 8.393], [3.434, 6.524, 6.004], [4.483, 7.45, 9.996], [3.928, 3.719, 7.34], [5.436, 10.142, 5.609], [4.317, 1.161, 7.558], [8.194, 6.815, 6.477], [3.628, 3.622, 5.751], [8.135, 2.38, 7.068], [0.829, 4.333, 9.869], [0.884, 2.815, 6.336], [3.536, 6.479, 7.613], [10.164, 1.609, 9.16], [1.424, 10.497, 6.415], [8.848, 4.271, 8.581], [2.868, 0.084, 5.678], [5.616, 8.594, 6.173], [9.38, 3.299, 11.027], [0.703, 9.109, 6.096], [5.514, 8.617, 12.067], [5.278, 4.719, 14.591], [4.726, 9.996, 9.877], [10.112, 3.799, 6.247], [4.105, 2.493, 9.83], [3.446, 6.537, 9.201], [1.507, 2.741, 7.852], [1.963, 6.862, 9.911], [1.816, 10.023, 15.795], [5.547, 1.127, 13.115], [3.404, 5.0, 9.785], [8.583, 2.755, 17.296], [2.0, 6.146, 15.628], [10.11, 0.562, 23.026], [8.363, 9.946, 22.739], [6.722, 1.819, 18.987], [6.611, 9.624, 24.551], [8.362, 7.223, 22.547], [8.358, 1.973, 22.54], [7.13, 3.678, 18.186], [5.257, 0.54, 14.577], [5.96, 2.715, 13.248], [4.86, 8.477, 24.128], [8.198, 4.826, 19.334], [4.42, 4.472, 12.319], [1.359, 8.479, 24.132], [1.359, 4.7, 22.742], [6.323, 10.123, 17.206], [4.86, 9.947, 22.736], [8.359, 3.224, 24.126], [5.39, 3.835, 19.475], [8.361, 4.698, 22.74], [3.238, 6.036, 20.881], [8.47, 6.564, 20.099], [3.111, 1.932, 24.495], [3.115, 7.183, 24.504], [1.863, 0.343, 13.22], [6.61, 5.812, 23.03], [10.126, 6.95, 18.828], [4.95, 1.974, 20.254], [3.144, 0.68, 20.756], [4.858, 4.699, 22.74], [6.607, 7.184, 24.499], [6.609, 1.932, 24.493], [1.459, 1.114, 18.624], [0.092, 3.165, 19.546], [4.856, 7.224, 22.544], [1.93, 5.91, 18.7], [4.858, 1.973, 22.54], [10.106, 1.93, 24.498], [1.359, 9.948, 22.739], [3.11, 0.562, 23.024], [1.357, 7.226, 22.549], [3.008, 8.45, 20.065], [2.804, 10.158, 19.009], [8.361, 8.476, 24.13], [10.418, 2.454, 17.672], [3.109, 9.625, 24.552], [1.356, 1.975, 22.542], [4.858, 3.224, 24.125], [10.112, 9.623, 24.555], [10.107, 7.181, 24.508], [1.278, 7.121, 20.194], [10.109, 5.814, 23.033], [1.391, 2.139, 20.446], [1.358, 3.226, 24.128], [6.612, 0.561, 23.024], [3.109, 5.814, 23.032], [7.174, 10.424, 19.188], [10.228, 6.081, 21.016], [5.925, 2.583, 16.552], [6.31, 0.501, 20.908], [3.652, 4.89, 19.237], [4.858, 7.516, 20.523], [5.556, 8.109, 17.446], [6.609, 4.372, 24.553], [1.145, 8.006, 17.014], [6.549, 6.45, 20.872], [4.761, 6.616, 18.68], [0.639, 4.123, 16.998], [10.109, 4.371, 24.556], [0.422, 6.035, 17.244], [3.108, 4.372, 24.555], [7.539, 7.278, 18.148], [0.328, 1.787, 15.654], [5.102, 1.063, 16.557], [8.363, 8.778, 12.172], [4.278, 7.05, 15.999], [3.72, 9.171, 17.249], [8.725, 9.101, 20.13], [2.942, 4.187, 12.705], [6.922, 5.233, 16.823], [2.418, 8.322, 13.981], [3.335, 1.757, 15.947], [6.853, 7.542, 15.898], [0.715, 9.192, 19.546], [9.115, 6.364, 16.289], [1.848, 1.129, 15.016], [3.687, 5.262, 15.661], [5.809, 4.265, 13.221], [2.734, 4.036, 14.179], [3.06, 3.212, 20.194], [4.315, 0.997, 18.464], [10.283, 0.547, 20.839], [5.763, 8.921, 19.37], [3.732, 4.378, 17.178], [7.683, 6.559, 16.736], [9.308, 0.302, 18.565], [2.535, 8.186, 15.92], [9.922, 10.011, 19.747], [2.066, 5.308, 12.091]]}, "run_times": ["melt and quench of 2 cells with the learned potential PET-MAD, 64 runs (172 atoms): 2,159 to 6,848 s each on 4 vCPUs (AMD EPYC, Intel Xeon).", "r²SCAN relaxation, 127 runs (172 atoms): 137 to 785 s each on 16 vCPUs (AMD EPYC, Intel Xeon).", "HSE06 single point, 4 runs (172 atoms): 536 to 922 s each on 16 vCPUs (AMD EPYC, Intel Xeon)."]}